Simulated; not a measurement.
{"formula": "Mg6In5Bi", "space_group": "Cmmm", "property": "orbital make-up of the electronic states", "method": {"name": "r²SCAN, with Löwdin's projections of the states", "program": "our DFT code", "known_error": "In our tests on 61 crystals, our DFT code and VASP agreed within 0.05 eV on a centre and 1 point on a share nine times in ten, but another choice of orbitals often changes a share by 10 to 60% of itself, and typically moves a centre by 0.1 eV, or by 0.3 for an early metal's d and 0.7 for a metal's p."}, "notes": ["Our DFT code projects the states on free atoms' orbitals, made orthogonal by Löwdin's method, and our own script averages over energy, so counts and shares are approximate.", "A shell's centre is the mean energy of the middle 80% of its filled states, over all its element's atoms, and its marks are the means around their 10% and 90% points. Its count includes its share of the bonds, so a formally empty shell has one too.", "Energies are from the Fermi level, and states are counted down to −17 eV. A shell may have gaps between its marks, so its centre is a mean and needn't be a level. Weight in a distant band can pull a mark far out, and the centre too.", "Densities of states are of both spins, and are converged to about 5%, except beside narrow peaks and in dips. Those at the Fermi level are averaged over about 0.1 eV, so beside a steep edge they take in its tail.", "The rest of the states lies in shells that aren't named, such as most elements' outer s, or in no orbital, as between the atoms. Most metals' empty p shells aren't projected on, so their neighbours' counts and shares take in part of that weight.", "These states are calculated without spin–orbit coupling, which would split Bi 6p and In 5p."], "values": {"filled_shells": {"In 5s": {"electrons_per_atom": 1.5, "centre_eV": -5.38, "lower_mark_eV": -8.2, "upper_mark_eV": -1.4}, "In 5p": {"electrons_per_atom": 2.8, "centre_eV": -2.98, "lower_mark_eV": -6.8, "upper_mark_eV": -0.6}, "Bi 6s": {"electrons_per_atom": 1.9, "centre_eV": -11.16, "lower_mark_eV": -12.0, "upper_mark_eV": -4.6}, "Bi 6p": {"electrons_per_atom": 3.9, "centre_eV": -3.28, "lower_mark_eV": -6.1, "upper_mark_eV": -1.0}}, "states_at_the_fermi_level_per_eV_per_atom": 0.38, "mean_states_per_eV_per_atom_in_ranges_from_the_fermi_level": {"−1.5 to 0 eV": 0.37, "−0.3 to 0 eV": 0.38, "0 to 0.3 eV": 0.38, "0 to 1.5 eV": 0.41}, "shares_at_the_fermi_level_percent": {"In 5p": 51, "In 5s": 11, "Bi 6p": 8, "Bi 6s": 1, "the rest": 29}, "states_at_the_fermi_level_per_eV_per_atom_of_its_element": {"In 5s": 0.1, "In 5p": 0.47, "Bi 6s": 0.045, "Bi 6p": 0.38}}, "structure": {"cell": {"a": 4.64, "b": 13.969, "c": 8.685}, "sites": [["Mg", "4k", 0, 0, 0.2436], ["Mg", "8n", 0, 0.3319, 0.2427], ["In", "2b", 0.5, 0, 0], ["In", "4i", 0, 0.1656, 0], ["In", "4j", 0, 0.1733, 0.5], ["Bi", "2c", 0.5, 0, 0.5]], "relaxed_in": "r²SCAN", "starting_structure": "a calculated one from the Alexandria database"}, "ground_state": {"method": "r²SCAN", "program": "our DFT code", "energy_above_hull_meV_per_atom": 53, "magnetic_order": "none"}, "notes_on_the_results": {"notes": ["Within 1.5 eV of the Fermi level the density of states, per eV and atom and averaged over about 0.1 eV, is highest (0.46) at +1.45 eV. Within 1.5 eV of the Fermi level it is lowest (0.32) at −0.85 eV.", "The remaining notes are on the crystal's structure and ground state.", "The crystal's relaxation began in space group C2/m with 12 atoms in the primitive cell, and ended within 0.03 Å of the higher symmetry of space group Cmmm."]}, "run_times": {"this_property": ["Our DFT code, r²SCAN single point with density of states (12 atoms, 256 k-points, 1,800-point k-mesh for the density of states): 83 s on 16 vCPUs (Intel Xeon)."]}}